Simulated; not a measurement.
{"material": "amorphous Zr₉₄Al₆ oxide", "family": "amorphous high-κ oxides", "design": {"base": "Zr", "second": "Al", "second_percent": 6, "third": null, "third_percent": 0, "fourth": null, "fourth_percent": 0, "nitrogen": 0}, "nominal_atomic_percent": {"Al": 2.02, "O": 66.33, "Zr": 31.65}, "method": "One cell of this glass, which learned potentials quenched from the melt and DFT then relaxed. One cell's values scatter about the glass's. Springs kept the hot anions from pairing. So fast a quench leaves more disorder than a real glass has, and the composition may really crystallise or unmix. VASP then calculated the cells in r²SCAN+rVV10 at one k-point, without spin. A cell counts as relaxed if no force is over 0.15 eV/Å. A learned potential proposes how the ions follow a strain or a field, and directions in which it slides are pinned. That can leave one cell's modulus a fifth too high. The moduli are Voigt's averages, an upper bound. Neighbours are counted within 1.32 times the cation's usual distance to its three nearest anions, and their means are over the cations. The mean bond length averages each kind of bond's median. The formation energy is from the elements' crystals and molecules, whose runs had their own cutoff and k-meshes, with no correction. The electrons' responses are plain r²SCAN's. The spectrum is of independent electrons on a finer mesh, with the empty bands raised by HSE06's shift. Tauc's line is fitted where α is 30,000 to 200,000 per cm, and no gap is given where it ends well below the cells' lowest transitions. The index is at 633 nm, from ε∞ in a finite field, with that spectrum's dispersion.", "check_against_measurements": {"summary": "Against measurements on dense films and bulk glasses of oxides and oxynitrides, this method's mean error, and its root-mean-square error in a change, were: density 1% low and 5% (45 cases); Young's modulus 18% low and 21% (29 cases); index 1% high and 3% (34 cases); dielectric constant κ 3% low and 37% (76 cases); Tauc gap 13% low and 23% (31 cases, and 1 with no value). Over amorphous materials of all sorts, they were 1% high and 2% for 50 bond lengths, and 1% high and 13% for 53 coordination numbers. No formation energy or thermal conductivity was compared.", "properties": {"density": {"bar": "met", "least_change_taken_as_resolved": "12%"}, "Young's modulus": {"bar": "missed, with an error in a change of 21% (23% among films), against a bar of 11% and 64% for predicting no change", "least_change_taken_as_resolved": "26%"}, "refractive index": {"bar": "missed, with an error in a change of 4.1% among films, against a bar of 3.5% and 19% for predicting no change", "least_change_taken_as_resolved": "7%"}, "dielectric constant κ": {"bar": "missed, with an error in a change of 37% (45% among films), against a bar of 15% and 90% for predicting no change", "least_change_taken_as_resolved": "57%"}, "Tauc gap": {"bar": "missed, with an error in a change of 23%, against a bar of 9% and 39% for predicting no change", "least_change_taken_as_resolved": "26%"}, "mean bond length": {"bar": "missed, with an error in a change of 2.7% among films, against a bar of 2% and 22% for predicting no change", "least_change_taken_as_resolved": "4%"}, "mean coordination number": {"bar": "missed, with an error in a change of 13% (15% among films), against a bar of 10% and 69% for predicting no change", "least_change_taken_as_resolved": "17%"}}}, "known_limit": "In the comparison with measurements, five of nine films with much La or Zr had a calculated κ of 1.6 to 1.8 times the measured one, though two of LaLuO₃ had a third too little. So a rise in κ that comes from adding either may not be real.", "atoms_in_the_cell": {"Al": 2, "O": 67, "Zr": 32}, "density_g_per_cm3": 5.4, "youngs_modulus_gpa": 129.542, "mean_coordination": 6.529, "mean_bond_length_angstrom": 2.127, "formation_energy_ev_per_atom": -3.645, "static_dielectric_constant": 22.989, "refractive_index": 2.176, "tauc_gap_ev": 5.113, "bulk_modulus_gpa": 132.926, "shear_modulus_gpa": 48.424, "electronic_dielectric_constant": 4.575, "hse06_gap_between_levels_at_gamma_ev": 5.047, "failures": [], "structure_from_the_learned_potential": {"cubic_cell_side_angstrom": 10.755, "positions_angstrom": {"Al": [[10.448, 9.511, 7.983], [10.441, 0.07, 0.01]], "O": [[5.96, 0.903, 9.062], [9.945, 0.064, 8.992], [3.396, 9.855, 4.814], [8.268, 7.544, 0.713], [4.272, 4.465, 5.46], [3.545, 8.118, 9.354], [10.35, 2.617, 4.155], [8.65, 3.029, 9.102], [10.662, 9.048, 0.447], [5.603, 5.139, 0.963], [8.359, 2.684, 2.184], [9.245, 6.84, 3.863], [1.269, 7.017, 10.033], [7.831, 4.44, 4.117], [2.906, 7.749, 1.536], [0.494, 3.06, 7.93], [9.649, 8.104, 8.65], [9.041, 6.318, 6.426], [10.653, 0.647, 1.829], [4.951, 9.116, 2.975], [0.633, 5.904, 7.301], [9.332, 3.639, 6.195], [2.198, 10.091, 1.99], [8.362, 6.002, 8.987], [4.433, 10.034, 7.483], [7.989, 4.752, 0.778], [0.636, 8.455, 3.818], [6.099, 2.404, 3.909], [10.508, 4.192, 1.849], [7.341, 8.323, 5.61], [4.143, 3.054, 8.406], [8.49, 0.807, 4.446], [1.417, 9.191, 8.202], [0.876, 0.437, 6.02], [9.871, 9.118, 6.331], [3.964, 10.217, 10.635], [6.371, 6.821, 3.077], [2.141, 2.94, 2.762], [3.971, 1.471, 5.378], [7.556, 9.734, 7.917], [6.521, 9.967, 0.098], [2.72, 1.081, 7.778], [3.499, 5.933, 7.351], [0.734, 2.758, 0.149], [6.262, 0.416, 5.738], [6.257, 2.945, 6.798], [4.779, 4.433, 3.043], [2.021, 3.504, 5.419], [1.908, 7.765, 6.114], [8.522, 1.26, 6.938], [6.309, 7.614, 8.926], [8.84, 1.081, 0.175], [5.609, 5.019, 9.254], [0.073, 6.575, 1.415], [3.163, 5.117, 1.096], [10.375, 4.948, 9.974], [2.396, 4.336, 9.652], [8.515, 9.398, 2.658], [3.405, 2.101, 0.13], [5.909, 2.698, 0.668], [0.658, 5.599, 4.573], [6.53, 6.0, 6.559], [3.299, 6.69, 3.935], [4.058, 1.22, 2.553], [6.551, 0.254, 2.358], [1.431, 0.368, 10.397], [5.505, 7.569, 0.683]], "Zr": [[8.07, 10.213, 5.952], [4.334, 3.965, 10.486], [5.235, 0.824, 0.756], [7.614, 2.527, 5.369], [5.256, 9.333, 9.234], [1.249, 4.923, 0.568], [1.941, 1.366, 1.574], [10.657, 7.257, 5.569], [2.562, 5.568, 5.529], [2.139, 7.132, 8.222], [7.825, 7.605, 7.631], [9.954, 4.45, 3.681], [5.111, 0.201, 4.032], [3.72, 2.996, 4.022], [9.302, 3.268, 0.326], [9.894, 6.995, 10.298], [6.655, 8.831, 1.811], [0.457, 2.377, 5.963], [6.615, 3.852, 2.293], [1.985, 2.35, 9.199], [9.729, 4.641, 7.902], [4.809, 1.391, 7.34], [2.659, 8.666, 3.392], [8.062, 1.02, 8.897], [4.421, 6.39, 2.156], [6.801, 6.213, 10.489], [5.191, 4.691, 7.28], [8.752, 0.753, 2.477], [2.25, 9.047, 0.066], [7.382, 6.46, 4.732], [2.464, 10.153, 6.617], [10.066, 8.125, 2.363]]}}, "structure_relaxed_by_dft": {"cubic_cell_side_angstrom": 10.755, "positions_angstrom": {"Al": [[10.449, 9.507, 7.99], [10.439, 0.074, 0.004]], "O": [[5.95, 0.905, 9.067], [9.946, 0.071, 8.984], [3.413, 9.856, 4.827], [8.264, 7.547, 0.724], [4.282, 4.476, 5.447], [3.54, 8.106, 9.349], [10.354, 2.599, 4.162], [8.652, 3.031, 9.106], [10.653, 9.052, 0.441], [5.602, 5.144, 0.956], [8.371, 2.689, 2.179], [9.25, 6.84, 3.869], [1.263, 7.009, 10.054], [7.831, 4.439, 4.116], [2.905, 7.753, 1.526], [0.497, 3.066, 7.923], [9.635, 8.116, 8.662], [9.032, 6.316, 6.416], [10.653, 0.655, 1.823], [4.938, 9.111, 2.964], [0.622, 5.904, 7.299], [9.335, 3.637, 6.189], [2.174, 10.092, 2.0], [8.366, 6.005, 8.992], [4.408, 10.038, 7.502], [7.992, 4.76, 0.779], [0.654, 8.43, 3.83], [6.095, 2.399, 3.902], [10.513, 4.199, 1.854], [7.341, 8.327, 5.604], [4.134, 3.056, 8.408], [8.463, 0.819, 4.448], [1.409, 9.179, 8.229], [0.883, 0.408, 6.002], [9.863, 9.103, 6.346], [3.962, 10.207, 10.645], [6.381, 6.83, 3.07], [2.141, 2.951, 2.747], [3.981, 1.485, 5.372], [7.551, 9.739, 7.918], [6.522, 9.966, 0.09], [2.704, 1.093, 7.754], [3.495, 5.92, 7.347], [0.734, 2.76, 0.139], [6.251, 0.401, 5.753], [6.249, 2.939, 6.799], [4.781, 4.433, 3.028], [2.026, 3.501, 5.406], [1.919, 7.769, 6.139], [8.533, 1.26, 6.939], [6.309, 7.61, 8.925], [8.841, 1.075, 0.176], [5.613, 5.017, 9.251], [0.069, 6.574, 1.422], [3.168, 5.125, 1.096], [10.373, 4.95, 9.98], [2.398, 4.351, 9.648], [8.525, 9.401, 2.669], [3.408, 2.095, 0.117], [5.906, 2.704, 0.673], [0.661, 5.592, 4.578], [6.529, 6.004, 6.57], [3.296, 6.696, 3.929], [4.046, 1.202, 2.54], [6.553, 0.245, 2.354], [1.431, 0.364, 10.391], [5.506, 7.581, 0.673]], "Zr": [[8.067, 10.217, 5.952], [4.335, 3.97, 10.485], [5.239, 0.824, 0.744], [7.612, 2.534, 5.375], [5.254, 9.32, 9.245], [1.25, 4.941, 0.569], [1.944, 1.371, 1.568], [10.666, 7.256, 5.572], [2.573, 5.572, 5.516], [2.136, 7.105, 8.238], [7.828, 7.609, 7.63], [9.961, 4.444, 3.689], [5.113, 0.214, 4.032], [3.723, 3.006, 4.01], [9.319, 3.273, 0.329], [9.881, 7.0, 10.303], [6.659, 8.829, 1.82], [0.472, 2.356, 5.968], [6.625, 3.865, 2.286], [1.995, 2.358, 9.186], [9.728, 4.639, 7.9], [4.798, 1.385, 7.337], [2.678, 8.685, 3.382], [8.057, 1.022, 8.905], [4.42, 6.401, 2.151], [6.801, 6.216, 10.485], [5.185, 4.688, 7.28], [8.755, 0.752, 2.48], [2.243, 9.047, 0.059], [7.377, 6.46, 4.741], [2.467, 10.12, 6.627], [10.075, 8.123, 2.374]]}}, "run_times": ["melt and quench on the learned potential PET-MAD-S 1.6 (with VASP's single points, to correct its pressure), 6 runs (101 atoms): 6,839 to 9,248 s each on 4 vCPUs (AMD EPYC).", "r²SCAN+rVV10 relaxation in VASP, 6 runs (101 atoms): 237 to 655 s each on 16 vCPUs (AMD EPYC, Intel Xeon).", "r²SCAN response to a field in VASP, 4 runs (101 atoms): 1,654 to 2,679 s each on 16 vCPUs (AMD EPYC).", "r²SCAN+rVV10 force constants in VASP, 4 runs (101 atoms): 460 to 830 s each on 16 vCPUs (AMD EPYC, Intel Xeon).", "r²SCAN+rVV10 elastic constants in VASP, 6 runs (101 atoms): 687 to 1,249 s each on 16 vCPUs (AMD EPYC, Intel Xeon).", "HSE06 levels in VASP, 4 runs (101 atoms): 186 to 289 s each on 16 vCPUs (AMD EPYC, Intel Xeon).", "r²SCAN optical spectrum in VASP, 4 runs (101 atoms): 862 to 1,327 s each on 16 vCPUs (AMD EPYC)."]}